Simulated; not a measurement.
{"formula": "K2Sm2IrO7", "space_group": "R-3c", "property": "electronic permittivity and Born charges", "method": {"name": "HSE06 perturbation theory, with the ions held, on the structure from r²SCAN, in its magnetic order and averaged over that order's domains", "program": "our DFT code", "known_error": "In our tests of HSE06 on 15 magnetic insulators, beside four in which it gave no value or didn't finish, the electronic permittivity was typically 6% from the measured one, and no crystal's mean error was much over 10%, except in two compounds of Eu, whose values were 20 and 51% too high, but no tested crystal had 4f in the core or had a moment on a 4d or 5d metal."}, "notes": ["The indices and the reflectance, at normal incidence, hold well below the gap and above the vibrations, and the polarisability is by Clausius and Mossotti's relation. A single permittivity is a mean over directions, and the single index and the reflectance follow from the mean electronic permittivity. The principal indices are listed lowest first, and the birefringence is their spread.", "Tensors have x along a and y in the plane of a and b, and a Born tensor is that of the atom at its site's listed position, with a row for each direction of the field. An element's sites are numbered in the structure's order.", "The structure's stability wasn't tested in HSE06.", "The values leave out spin–orbit coupling.", "The remaining notes are on the crystal's structure and ground state.", "Sm is calculated as trivalent, with its 4f electrons held in the core, so their moment and levels are left out. Its PAW file is pslibrary's, regenerated with an added f projector that was set by agreement with VASP.", "Sm's empty 4f level may really lie below the conduction band, and narrow the gap.", "The ground state's values with spin–orbit coupling are our DFT code's without it, plus the changes that VASP finds in r²SCAN, since our DFT code can't add it with our PAW files that hold 4f electrons in the core.", "The magnetic orders were compared without spin–orbit coupling, which is strong on Ir, and can change which is lowest.", "r²SCAN can choose the wrong magnetic order, or give one to a crystal that really has none."], "caution": "Some of these results are doubtful; see the notes after them.", "structure": {"cell": {"a": 5.635, "c": 37.738}, "sites": [["K", "12c", 0, 0, 0.0869], ["Sm", "12c", 0, 0, 0.191], ["Ir", "6b", 0, 0, 0], ["O", "6a", 0, 0, 0.25], ["O", "36f", 0.0121, 0.4226, 0.1938]], "relaxed_in": "r²SCAN", "starting_structure": "a calculated one from the Materials Project"}, "values": {"electronic_permittivity": 4.54, "refractive_index": 2.13, "principal_refractive_indices": [2.033, 2.179, 2.179], "birefringence": 0.146, "reflectance_below_the_gap": 0.131, "electronic_polarisability_Å3_per_formula_unit": 22.4, "electronic_permittivity_tensor": [[4.75, 0, 0], [0, 4.75, 0], [0, 0, 4.13]], "born_charges_e": [{"site": "K", "mean": 1.33, "tensor": [[1.12, -0.06, 0], [0.06, 1.12, 0], [0, 0, 1.75]]}, {"site": "Sm", "mean": 3.84, "tensor": [[4.02, 0.39, 0], [-0.39, 4.02, 0], [0, 0, 3.48]]}, {"site": "Ir", "mean": 6.2, "tensor": [[7.06, 0.62, 0], [-0.62, 7.06, 0], [0, 0, 4.48]]}, {"site": "O1", "mean": -2.62, "tensor": [[-1.55, 0, 0], [0, -1.55, 0], [0, 0, -4.76]]}, {"site": "O2", "mean": -2.32, "tensor": [[-2.23, -0.57, 0.36], [-0.62, -3.03, 0.58], [0.25, 0.68, -1.69]]}]}, "ground_state": {"method": "r²SCAN", "program": "our DFT code", "energy_above_hull_meV_per_atom": 0, "magnetic_order_without_4f_moments": "antiferromagnetic"}, "notes_on_the_results": {"notes": ["Where the gap without exact exchange is narrow or closed, as it is here, HSE06's electronic permittivity can be far off.", "The remaining notes are on the crystal's structure and ground state.", "Without a U, the gap in r²SCAN of a compound with moments on an open d shell can be several times too narrow."]}, "run_times": {"this_property": ["Our DFT code, HSE06 single point (48 atoms, 12 k-points, spin-polarised): 19 min on 16 vCPUs (AMD EPYC).", "Our DFT code, HSE06 DFPT permittivity and Born charges with their ground state (48 atoms, 12 k-points, spin-polarised): 2.1 h on 32 vCPUs (Intel Xeon).", "Together these used 73 vCPU-hours."]}}